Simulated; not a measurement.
{"formula": "ScZr2Mn", "space_group": "I4/mmm", "property": "relaxed structure and formation energy", "method": {"name": "r²SCAN", "program": "dft", "known_error": "On magnetic metals in our tests, it missed measured formation enthalpies by 0.08 eV per atom and volumes by 2% on average. Its competing phases and elements may have used any of our builds. Put on one zero, their energies agreed within 0.13 meV per atom in nine of ten, but about one magnetic run in fifty ended in another state."}, "notes": ["A learned potential took the relaxation's first steps, and DFT finished it. No distortion of lower symmetry was looked for, except any that an order of spins or orbitals brings, so the crystal may be unstable against one.", "The hull is built from a list of measured and predicted phases of these elements, in the same method. Most of those were relaxed by a learned potential and then loosely by DFT, which in a few left the potential's cell as it was.", "In our tests the cohesive energies of 22 transition metals missed by 0.4 eV per atom on average, and a compound carries its elements' errors in proportion.", "The states at the Fermi level are averaged over about 0.1 eV.", "Our list of phases has no other structure of this formula, so none was compared.", "r²SCAN can give a metal moments that are too large, or that the real one lacks, and can choose the wrong order."], "caution": "Some of these results are doubtful; see the notes after them.", "structure": {"cell": {"a": 4.384, "c": 8.88}, "sites": [["Sc", "2a", 0, 0, 0], ["Zr", "4d", 0, 0.5, 0.25], ["Mn", "2b", 0, 0, 0.5]], "relaxed_in": "r²SCAN", "before_relaxation": {"source": "a calculated one from the Alexandria database", "space_group": "Immm", "cell": {"a": 3.323, "b": 5.008, "c": 9.589}, "sites": [["Sc", "2a", 0, 0, 0], ["Zr", "4j", 0.5, 0, 0.296], ["Mn", "2c", 0.5, 0.5, 0]]}}, "values": {"formation_energy_eV_per_atom": 0.03, "energy_above_hull_meV_per_atom": 103, "cohesive_energy_eV_per_atom": 4.63, "band_gap_eV": 0.0, "states_at_fermi_level_per_eV_per_atom": 1.05, "unenhanced_sommerfeld_coefficient_mJ_per_K2_per_mol_of_atoms": 2.48, "density_g_per_cm3": 5.49, "volume_Å3_per_atom": 21.33, "magnetic_order": "antiferromagnetic", "kind_of_order_is_decided_in_this_method": true, "net_moment_μB_per_formula_unit": 0.0, "dimensions_of_bonding": 3, "is_polar": false, "nearest_neighbours_Å": {"Sc–Mn": 3.1, "Zr–Zr": 3.1}, "neighbours": {"Sc": "4 Mn at 3.10 Å and 8 Zr at 3.12 Å [cuboctahedron]", "Zr": "4 Zr at 3.10 Å, 4 Sc at 3.12 Å and 4 Mn at 3.12 Å [cuboctahedron]", "Mn": "4 Sc at 3.10 Å and 8 Zr at 3.12 Å [cuboctahedron]"}, "lowest_mixture_of_other_formulas": [{"formula": "ScZr8", "space_group": "P6/mmm", "share_of_atoms": 0.422, "formation_energy_eV_per_atom": -0.02, "structure_is_by_analogy": true}, {"formula": "ZrMn2", "space_group": "P6_3/mmc", "share_of_atoms": 0.375, "formation_energy_eV_per_atom": -0.171, "structure_is_from": "the Materials Project"}, {"formula": "Sc", "share_of_atoms": 0.203}], "energy_above_that_mixture_meV_per_atom": 103}, "notes_on_the_results": {"notes": ["The crystal's relaxation moved far from the starting structure.", "The crystal's relaxation began in space group Immm with 4 atoms in the primitive cell, and ended within 0.03 Å of the higher symmetry of space group I4/mmm.", "The formation energy is relative to hcp Sc (ferromagnetic in r²SCAN, unlike the real metal; the moments lower that metal by about 40 meV per Sc atom), ω-Zr (lower in r²SCAN than its usual form) and antiferromagnetic δ-Mn (lower in r²SCAN than its usual form)."]}, "run_times": {"relaxation_and_ground_state": ["The learned potential PET-OMat, first guess at the structure, which DFT may not use (4 atoms): 8 s on 4 vCPUs (AMD EPYC).", "r²SCAN single point, 14 runs: from 6 s (4 atoms, 120 k-points, spin-polarised) to 2.2 min (8 atoms, 270 k-points, spin-polarised, light settings) on 4 vCPUs, summing to 6.3 min.", "r²SCAN single point, 11 runs (spin-polarised, light settings): from 8 s (8 atoms, 288 k-points) to 31 s (16 atoms, 140 k-points) on 16 vCPUs, summing to 3.0 min.", "r²SCAN relaxation, 17 runs: from 12 s (4 atoms, 432 k-points, spin-polarised, 14 steps) to 65 s (8 atoms, 288 k-points, spin-polarised, 18 steps) on 16 vCPUs, summing to 6.5 min.", "r²SCAN single point, 4 runs (4 atoms, spin-polarised, light settings): from 19 s (600 k-points) to 63 s (480 k-points) on 4 vCPUs, summing to 2.4 min.", "r²SCAN single point (8 atoms, 288 k-points, spin-polarised, light settings): 4.5 min on 16 vCPUs (AMD EPYC).", "r²SCAN single point with band energies (8 atoms, 512 k-points, bands at 144 k-points, spin-polarised): 20 s on 16 vCPUs (AMD EPYC).", "Together these used 4.4 vCPU-hours."]}}